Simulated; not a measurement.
{"formula": "Mg3Al2Si3O12", "space_group": "Ia-3d", "property": "the elastic constants, and the bulk, shear and Young's moduli", "method": {"name": "small strains, starting from the crystal as relaxed in r²SCAN", "program": "our DFT code", "run_in": "r²SCAN", "as_run": ["Our DFT code strained the relaxed crystal, in r²SCAN."], "in_general": "The cell is strained slightly along each independent direction, its atoms are relaxed, and the elastic constants are read from the stresses, in the ground state's own method and magnetic order. The moduli are Hill's means for a dense polycrystal at 0 K. They say how a perfect crystal gives at first, and nothing of when it yields or breaks. Our DFT code, VASP or ABINIT gives the forces and stresses, and our own scripts fit the constants to them. Outside our DFT code they also relax the atoms, and they correct VASP's stress for its cutoff."}, "notes": ["Our DFT code strained the relaxed crystal, in r²SCAN."], "values": {"bulk_modulus_in_GPa": 175, "shear_modulus_in_GPa": 94, "Young's_modulus_in_GPa": 239}, "structure": {"cell": {"a": 11.449}, "sites": [["Mg", "24c", 0.125, 0, 0.25], ["Al", "16a", 0, 0, 0], ["Si", "24d", 0.375, 0, 0.25], ["O", "96h", 0.033, 0.5506, 0.3467]], "relaxed_in": "r²SCAN", "starting_structure": "a measured one from the Crystallography Open Database"}, "notes_on_the_results": {"notes": ["Elastic constants in GPa (atoms relaxed under strains of about 1%): C₁₁ = 302, C₁₂ = 112, C₄₄ = 93.0.", "A polycrystal, by Hill's mean: bulk modulus 175 GPa, shear modulus 93.7 GPa, Young's modulus 239 GPa, Poisson's ratio 0.27."]}, "run_times": {"this_calculation": ["Our DFT code, r²SCAN relaxation in a fixed cell for the elastic constants, 3 runs (80 atoms, 3×3×3 k-mesh): from 10 s (1 step) to 50 s (6 steps) on 16 vCPUs, summing to 95 s."]}}